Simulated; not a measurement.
{"formula": "Ba3Zn4Si2", "space_group": "C2/m", "property": "surface energy and work function", "of": {"face": "(1 0 0)", "terminations": ["Ba, with Zn at 0.74 Å and Si at 1.40 Å beneath it as cut", "Zn, with Si at 0.67 Å beneath it as cut"]}, "method": {"name": "r²SCAN on a slab", "program": "dft", "known_error": "In our r²SCAN tests on four faces of Fe and Ni, work functions were 0.25 to 1.0 eV too low, and Fe's mean surface energy matched measurement; other magnets' are untested."}, "notes": ["The slab was started in the crystal's magnetic order, and no other was tried at the face.", "The surface stress is rough: in our test on one face of a metal, it went from 0.8 to 1.9 N/m with the mesh and the thickness.", "The cut breaks 20.1 Ba–Zn (3.50 to 3.59 Å), 10.1 Ba–Si (3.53 to 3.54 Å) and 2.5 Zn–Zn (2.75 Å) bonds per nm², for the two new faces together.", "The slab's two sides differ, so its energy and stress are their means, and any pair of numbers is in the order of the terminations.", "The slab is bare and stoichiometric. A learned potential (PET-OMat) chose its cut and starting positions, from which r²SCAN relaxed it, with its middle held. A reconstruction may have been missed, and no other thickness was tried."], "caution": "The crystal's structure or ground state is in some doubt; see the notes after the results.", "structure": {"cell": {"a": 12.464, "b": 4.342, "c": 9.163, "beta": 96}, "sites": [["Ba", "2a", 0, 0, 0], ["Ba", "4i", 0.3377, 0, 0.3395], ["Zn", "4i", 0.0595, 0, 0.3818], ["Zn", "4i", 0.2791, 0, 0.9341], ["Si", "4i", 0.3867, 0, 0.7201]], "relaxed_in": "r²SCAN", "starting_structure": "a calculated one from the Alexandria database", "slab": {"atoms": 18, "thickness_A": 12.4, "surface_cell": {"a": 4.34, "b": 9.16, "gamma": 90.0}}}, "values": {"mean_surface_energy_J_per_m2": 0.71, "work_function_eV": [2.26, 3.11], "mean_tensile_surface_stress_averaged_over_directions_N_per_m": 0.1, "outer_atoms_move_out_from_slab_middle_A": [{"Ba": -0.04}, {"Zn": -0.08}]}, "ground_state": {"method": "r²SCAN", "program": "dft", "energy_above_hull_meV_per_atom": 30, "magnetic_order": "ferromagnetic", "kind_of_order_is_decided_in_this_method": false}, "notes_on_the_results": {"notes": ["Another cut of this face gives 0.69 J/m².", "The remaining notes are on the crystal's structure and ground state.", "The magnetic order is undecided, since the lowest states are too close to rank with confidence. DFT often gives a metal weak moments that the real one lacks, so this one's may not be real."]}, "run_times": {"this_property": ["The learned potential PET-OMat, first guess at the structure, which DFT may not use (9 atoms): 9 s on 4 vCPUs (AMD EPYC).", "The learned potential PET-OMat, screening and relaxations of candidate slabs, 3 runs (at most 96 atoms): from 47 s (1 face) to 2.1 min (15 faces) on 16 vCPUs, summing to 3.8 min.", "r²SCAN relaxation in a fixed cell, 6 runs (spin-polarised, cell with vacuum): from 2.5 min (18 atoms, 36 k-points, 5 steps) to 6.2 min (36 atoms, 18 k-points, 5 steps) on 16 vCPUs (Intel Xeon), summing to 25 min.", "r²SCAN single point, 11 runs (spin-polarised): from 50 s (9 atoms, 858 k-points) to 24 min (36 atoms, 39 k-points, cell with vacuum) on 16 vCPUs, summing to 61 min.", "Together these used 24 vCPU-hours.", "These runs were for 6 cuts of its faces together."]}}